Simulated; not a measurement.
{"series": "The residual resistivity of metals with Nb on sites of the host, about 3 for each 100 of all the crystal's sites", "what_changes": "the host", "about": "These values are gathered from the members' own records, and the series may have further members that aren't given here. A pair of members is compared in the methods that have both. The methods disagree on it if two put it in opposite orders, each by more than any stated margin, and it's otherwise too close to tell if one is within that margin. Signs are counted likewise. A percentage is null where the mean size is within the margin. Agreement between methods doesn't show that they're right.", "quantities": [{"quantity": "the residual resistivity, in µΩ·cm", "methods_and_checks": ["The Kubo–Greenwood formula on plane-wave DFT in VASP, with our own extrapolation from an added scattering rate η to none, in three random supercells of about 200 sites, with their atoms at rest after relaxations by a learned potential and then PBEsol. The cells' scatter leaves a value unsure by several per cent or more, in all the methods alike, so close members' order is unsure. We didn't calculate whether a crystal would hold so much disorder. We compared about 680 of our results with about 3 defects for each 100 sites, in PBEsol, with the dilute limit by another method and program, which they needn't match exactly. In hosts with ample carriers, about 530 defects with no spin gave a median of 0.99 times that limit, with four fifths between 0.78 and 1.22 times, and all between 0.3 and 2.5. Another 70 weak scatterers, whose limit is under 5 µΩ·cm, gave 0.8 to 2.3 times, and 34 that were run with spin 0.2 to 1.9. In semimetals and other hosts with few carriers, 46 gave 0.1 to 3.3 times. That leaves out the cases that we call unresolved and ten whose guests lay in another place, and no larger amount was compared. The functionals share these errors, so their spread is no bound on them. This method narrowly passed its lab check on crystals. r²SCAN (or PBEsol, for three with moments) was off by a factor of 1.32 on average, where our limit for passing is 1.35, against the measured residual resistivities of 21 crystals with 2 to 26% of vacancies or solutes. It gave 0.6 to 1.3 times the measured value, but 3.5 times for one nitride whose perfect crystal is unstable. It put in the right order all ten pairs that differ only in amount, and whose measured values differ by over 20%. None had interstitials or exchanged atoms, and none was of NiAl, TiN, Ru, Mo, Rh or Ir."], "members": [{"member": "Cu (fcc), with 2.9 for each 100 of all its sites", "r²SCAN": 39.7, "PBEsol": 39.8, "LDA": 40.0}, {"member": "Al (fcc), with 2.9 for each 100 of all its sites", "r²SCAN": 19.1, "PBEsol": 18.6, "LDA": 18.4}, {"member": "Ir (fcc), with 2.9 for each 100 of all its sites", "note": "Spin–orbit coupling, which these values lack, raised the resistivity of a lone defect of their sort by 23% in our other runs.", "r²SCAN": 7.8, "PBEsol": 7.2, "LDA": 7.3}, {"member": "Rh (fcc), with 2.9 for each 100 of all its sites", "r²SCAN": 7.6, "PBEsol": 7.4, "LDA": 7.4}, {"member": "Ru (hcp), with 3.1 for each 100 of all its sites", "r²SCAN": 7.7, "PBEsol": 7.5, "LDA": 7.5}], "agreement": {"margin": 2.0, "all methods": {"on_each_member's_sign": {"agree": 5, "disagree": 0}, "on_each_pair's_order": {"agree": 7, "disagree": 0, "too_close_to_tell": 3}}, "PBEsol against r²SCAN": {"on_each_member's_sign": {"agree": 5, "disagree": 0}, "on_each_pair's_order": {"agree": 7, "disagree": 0, "too_close_to_tell": 3}, "mean_difference": -0.28, "mean_absolute_difference_as_percent_of_the_mean_size": 2.0, "mean_absolute_difference_in_changes_between_members_as_percent_of_their_mean_size": 2.2}, "LDA against r²SCAN": {"on_each_member's_sign": {"agree": 5, "disagree": 0}, "on_each_pair's_order": {"agree": 7, "disagree": 0, "too_close_to_tell": 3}, "mean_difference": -0.26, "mean_absolute_difference_as_percent_of_the_mean_size": 2.3, "mean_absolute_difference_in_changes_between_members_as_percent_of_their_mean_size": 3.0}}}]}